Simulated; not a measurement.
{"formula": "SrAl2As2O7", "space_group": "R32", "property": "dielectric response", "method": {"name": "r²SCAN perturbation theory, at 0 K", "program": "dft", "known_error": "In our tests against measurements, in r²SCAN, electronic permittivities of main-group and closed-shell compounds were typically 4% too high (65 crystals), and static ones under 20 were 4% off (85, mostly measured at room temperature)."}, "notes": ["The indices and the reflectance, at normal incidence, hold well below the gap and above the vibrations, and the polarisability is by Clausius and Mossotti's relation. A single permittivity is a mean over directions, and the single index and the reflectance follow from the mean electronic permittivity. The principal indices are listed lowest first, and the birefringence is their spread.", "Tensors have x along a and y in the plane of a and b, and a Born tensor is that of the atom at its site's listed position, with a row for each direction of the field. An element's sites are numbered in the structure's order.", "The listed frequencies are harmonic, at Γ and transverse, with each degenerate set given once. Stability away from Γ wasn't calculated.", "The static permittivity is for a cell that keeps its shape, so it leaves out any part from a piezoelectric strain.", "The remaining notes are on the crystal's structure and ground state.", "The gap in r²SCAN is typically 20 to 30% too narrow, by our tests."], "structure": {"cell": {"a": 5.2, "c": 23.623}, "sites": [["Sr", "3a", 0, 0, 0], ["Al", "6c", 0, 0, 0.4283], ["As", "6c", 0, 0, 0.2284], ["O", "3b", 0, 0, 0.5], ["O", "18f", 0.0123, 0.4052, 0.9334]], "relaxed_in": "r²SCAN", "starting_structure": "a calculated one from the Open Quantum Materials Database"}, "values": {"static_permittivity": 6.83, "electronic_permittivity": 2.94, "ionic_permittivity": 3.89, "refractive_index": 1.71, "principal_refractive_indices": [1.651, 1.745, 1.745], "birefringence": 0.094, "reflectance_below_the_gap": 0.069, "electronic_polarisability_Å3_per_formula_unit": 17.3, "static_permittivity_tensor": [[7.65, 0, 0], [0, 7.65, 0], [0, 0, 5.19]], "electronic_permittivity_tensor": [[3.05, 0, 0], [0, 3.05, 0], [0, 0, 2.72]], "born_charges_e": [{"site": "Sr", "mean": 2.57, "tensor": [[2.45, 0, 0], [0, 2.45, 0], [0, 0, 2.79]]}, {"site": "Al", "mean": 2.65, "tensor": [[2.82, 0.28, 0], [-0.28, 2.82, 0], [0, 0, 2.29]]}, {"site": "As", "mean": 2.39, "tensor": [[2.7, 0.07, 0], [-0.07, 2.7, 0], [0, 0, 1.78]]}, {"site": "O1", "mean": -1.85, "tensor": [[-1.58, 0, 0], [0, -1.58, 0], [0, 0, -2.37]]}, {"site": "O2", "mean": -1.8, "tensor": [[-2.1, -0.65, 0.35], [-0.74, -1.87, 0.68], [0, 0.36, -1.43]]}], "infrared_active_frequencies_cm-1": [56, 114, 133, 154, 239, 244, 261, 273, 382, 394, 576, 592, 593, 707, 709, 797, 1054], "permittivity_that_each_adds": [0.14, 0.62, 0.77, 0.53, 0.0, 0.05, 0.0, 0.1, 0.21, 0.33, 0.1, 0.21, 0.23, 0.01, 0.54, 0.01, 0.05], "other_optical_frequencies_cm-1": [154, 265, 471, 727, 804], "highest_polar_longitudinal_frequency_cm-1": 1087}, "ground_state": {"method": "r²SCAN", "program": "dft", "energy_above_hull_meV_per_atom": 1, "magnetic_order": "none"}, "notes_on_the_results": {"notes": ["Of the 3.89 that the ions add to the mean permittivity, 0.77 comes from the vibration at 133 cm⁻¹ (kinetic energy 69% O, 15% Sr and 11% As), 0.62 from that at 114 cm⁻¹ (62% Sr, 19% As and 18% O) and 0.54 from that at 709 cm⁻¹ (71% O and 28% Al). The lowest vibration that adds 0.1 or more is at 56 cm⁻¹ (49% As, 38% O and 12% Al), and adds 0.14. The polar vibrations' mean frequency, weighted by what each adds and taken over inverse squares, is 153 cm⁻¹.", "The lowest optical vibration's kinetic energy is 49% As, 38% O and 12% Al, and the highest one's 79% O and 21% Al."]}, "run_times": {"this_property": ["r²SCAN DFPT Γ-point phonons, permittivity and Born charges with their ground state (12 atoms, 49 k-points, further k-points of its own for the field's response): 20 s on 16 vCPUs (AMD EPYC)."]}}